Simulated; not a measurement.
{"formula": "Ta3SeBr7", "space_group": "P3m1", "property": "electric field gradients and quadrupole couplings", "method": {"name": "r²SCAN+rVV10", "program": "dft", "known_error": "In our tests on 74 crystals, 83 quadrupole couplings of various elements lay typically 10% from the measured ones, and within 25% four times in five, though small ones can be far off."}, "notes": ["The gradients are for atoms at rest. Vzz is the tensor's principal value of largest size. A coupling is the size of eQVzz/h, for the isotope's tabulated quadrupole moment Q (Stone, IAEA, INDC(NDS)-0833, 2021). A site's number counts its element's sites in the structure's order.", "Spin–orbit coupling is left out, which can move the gradients at and beside Ta. In our tests it moved some heavy elements' by next to nothing, and Bi's in Bi₂Se₃ by over half."], "caution": "Some of these results are doubtful; see the notes after them.", "structure": {"cell": {"a": 7.101, "c": 6.464}, "sites": [["Ta", "3d", 0.1345, 0.8655, 0], ["Se", "1a", 0, 0, 0.2935], ["Br", "1b", "1/3", "2/3", 0.7823], ["Br", "3d", 0.5013, 0.4987, 0.2195], ["Br", "3d", 0.8307, 0.1693, 0.7383]], "relaxed_in": "r²SCAN+rVV10", "starting_structure": "a calculated one, made by putting other elements into a structure from the Materials Project or the Crystallography Open Database and relaxing it with the learned potential PET-OMat"}, "values": {"sites": {"Ta": {"Vzz_1e21_V_per_m2": -19.7, "asymmetry": 0.08, "isotope": "181Ta", "quadrupole_coupling_size_MHz": 1511, "highest_NQR_line_MHz": 324}, "Se": {"Vzz_1e21_V_per_m2": 0.42, "asymmetry": 0.0}, "Br1": {"Vzz_1e21_V_per_m2": -9.45, "asymmetry": 0.0, "Vzz_axis": "along c", "isotope": "79Br", "quadrupole_coupling_size_MHz": 70.5, "highest_NQR_line_MHz": 35.3}, "Br2": {"Vzz_1e21_V_per_m2": -19.1, "asymmetry": 1.0, "isotope": "79Br", "quadrupole_coupling_size_MHz": 142, "highest_NQR_line_MHz": 82.0}, "Br3": {"Vzz_1e21_V_per_m2": -14.2, "asymmetry": 0.65, "Vzz_axis": "at 88° to its shortest bond (to Ta)", "isotope": "79Br", "quadrupole_coupling_size_MHz": 106, "highest_NQR_line_MHz": 56.4}}}, "ground_state": {"method": "r²SCAN+rVV10", "program": "dft", "energy_above_hull_meV_per_atom": 0, "magnetic_order": "none"}, "notes_on_the_results": {"notes": ["By Löwdin's projections, Br1's p orbital along the axis of Vzz holds 1.84 electrons, and the two across it 1.75 each on average; Br2's p orbital along the axis of Vzz holds 1.87 electrons, and the two across it 1.73 each on average; Br3's p orbital along the axis of Vzz holds 1.80 electrons, and the two across it 1.68 each on average. These counts move charge from anions to cations, so they compare only between sites with like neighbours, and to about 0.03 electron. In our tests an imbalance of under 0.2 electron followed the gradient poorly.", "Where the asymmetry is near 1, Vzz's sign and axis say little.", "The remaining notes are on the crystal's structure and ground state.", "At its size, the gap in r²SCAN+rVV10 is typically 20 to 40% too narrow, by our tests, and can be under half the real one."]}, "run_times": {"this_property": ["r²SCAN+rVV10 single point with electric field gradients (11 atoms, 162 k-points): 27 s on 4 vCPUs (Intel Xeon).", "r²SCAN+rVV10 single point (11 atoms, 162 k-points): 31 s on 4 vCPUs (Intel Xeon).", "Together these used 3.9 vCPU-minutes."]}}